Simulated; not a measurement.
{"formula": "C10H16CdN6NiO2", "space_group": "C2/c", "property": "lattice thermal conductivity", "of": {"temperature_K": 300}, "method": {"name": "the phonons' Boltzmann equation with three-phonon, four-phonon and isotope scattering, and wave-like tunnelling between branches, on forces from r²SCAN+rVV10", "program": "The DFT code, phono3py 4.13 and FourPhonon 1.3, with our own scripts for the force constants", "known_error": "In our tests near 300 K, some in PBEsol, crystals that were too anharmonic for this method or had imaginary modes came out at 0.3 to 4 times the measured value."}, "notes": ["An element's sites are numbered in the order in which the structure lists them.", "Wavevectors q are in the reciprocal axes of the conventional cell.", "The remaining notes are on the crystal's structure and ground state.", "The gap in r²SCAN+rVV10 is typically 20 to 30% too narrow, by our tests."], "caution": "Some of these results are doubtful; see the notes after them.", "structure": {"cell": {"a": 10.858, "b": 10.297, "c": 13.978, "beta": 109.09}, "sites": [["Cd", "4e", 0, 0.1149, 0.25], ["Ni", "4c", 0.25, 0.25, 0], ["C", "8f", 0.0171, 0.4704, 0.5522], ["C", "8f", 0.1373, 0.299, 0.6511], ["C", "8f", 0.1611, 0.1805, 0.0788], ["C", "8f", 0.1791, 0.1282, 0.9024], ["C", "8f", 0.233, 0.1944, 0.6482], ["O", "8f", 0.0969, 0.3619, 0.5549], ["N", "8f", 0.1073, 0.1363, 0.1305], ["N", "8f", 0.1343, 0.0519, 0.8394], ["N", "8f", 0.1528, 0.2464, 0.3698], ["H", "8f", 0.073, 0.4409, 0.9332], ["H", "8f", 0.0688, 0.458, 0.1099], ["H", "8f", 0.0532, 0.256, 0.6663], ["H", "8f", 0.1054, 0.3122, 0.3993], ["H", "8f", 0.186, 0.1789, 0.4256], ["H", "8f", 0.1833, 0.3705, 0.7103], ["H", "8f", 0.1843, 0.1238, 0.5891], ["H", "8f", 0.2365, 0.357, 0.2796]], "relaxed_in": "r²SCAN+rVV10", "starting_structure": "a measured one from the Crystallography Open Database"}, "values": {"conductivity_W_per_m_K": null}, "ground_state": {"method": "r²SCAN+rVV10", "program": "dft", "energy_above_hull_meV_per_atom": 220, "magnetic_order": "none"}, "notes_on_the_results": {"notes": ["The conductivity isn't settled, since the calculation gives its phonons a mean width of 59.7% of their frequencies, counting none as over 100%, which is too wide for the method, whose limit is 8%. That width may be the method's error, since the crystal has stiff bonds, with phonons up to 3532 cm⁻¹, and where such bonds swing, as in a molecular ion, this method can overstate four-phonon scattering. Without four-phonon scattering, whose calculated rates are unsure once they are so high, the mean width would be 6.5%. The fitted force constants give no imaginary phonon.", "The solution itself came to 3.42 W/(m K), as a mean over directions. That and the figures below may be far off, and count as no values. In our tests, crystals that were too anharmonic mostly came out at 0.4 to 0.9 times their measured conductivities, but CuI at 4 times. The force constants were fitted to the forces in 70 randomly displaced supercells, with Born charges found by perturbation theory with r²SCAN.", "By direction, the solution came to 2.61 W/(m K) along a, 3.83 along b and 3.69 along c, and its principal values are 2.61, 3.83 and 3.83. The lowest lies 1° from a.", "The heat capacity is 1.72 MJ/(m³ K). In displacements as large as classical thermal motion's, the cubic forces are 15% of the harmonic ones. The strongest bonds set that figure, which says little of a loosely held atom. Over all the modes, most of which carry little heat, the phonons' widths are on average 59.7% of their frequencies, and would be 6.5% without four-phonon scattering. Four-phonon collisions make 76% of the scattering of those that carry the heat.", "Half of the heat is carried by phonons below 32 cm⁻¹, and nine tenths below 143, in a spectrum that reaches 3532 and whose widest gap runs from 2225 to 2899. Half is carried by free paths of over 1.1 nm, in modes that hold 0.68% of the heat capacity. Half is carried by phonons that are faster than 1.6 km/s, and half by those that live longer than 0.69 ps. These medians follow whichever modes still carry the heat, so more scattering can raise them.", "By frequency, in steps of 20 cm⁻¹ from zero, the shares of the heat are 20, 46, 11, 5, 2, 3, 2, 3 and 2%, with 5% above 180. By branch, counted from the lowest at each wavevector, the first 6 carry 20, 29, 3, 11, 8 and 1%, and the other 210 together 27%.", "These are the 8 modes with the largest shares of the heat on this mesh of 90 wavevectors, each with its number of equivalent wavevectors, its frequency, speed and lifetime, and their joint share: branch 4 at q = (0, 0, 1/3), ×2, 32 cm⁻¹, 3.3 km/s, 0.87 ps, 6.4%; branch 2 at q = (0, 1/5, 0), ×2, 14 cm⁻¹, 2.1 km/s, 3.0 ps, 5.6%; branch 1 at q = (1/3, 1/5, 0), ×4, 17 cm⁻¹, 1.7 km/s, 1.4 ps, 5.0%; branch 2 at q = (1/3, 1/5, 0), ×4, 23 cm⁻¹, 1.6 km/s, 1.2 ps, 3.7%; branch 5 at q = (0, 1/5, 1/3), ×4, 37 cm⁻¹, 2.6 km/s, 0.49 ps, 3.5%; branch 2 at q = (0, 2/5, 1/3), ×4, 31 cm⁻¹, 1.6 km/s, 1.4 ps, 3.0%; branch 2 at q = (0, 1/5, 1/3), ×4, 22 cm⁻¹, 1.7 km/s, 0.92 ps, 2.8%; branch 2 at q = (1/3, 1/5, −1/3), ×4, 25 cm⁻¹, 1.9 km/s, 0.58 ps, 2.6%. The modes nearest Γ also stand for the longer waves that the mesh misses, so their shares, and those of the lowest frequencies, depend on the mesh. The four-phonon rates are sampled at random, so the lifetime and share of a mode that is scattered mostly that way can be far off.", "It would be 6% higher without four-phonon scattering, the same with one isotope of each element, and the same by relaxation times, which treat every collision as resisting the flow. Tunnelling between modes gives 99% of it, or 3.4 W/(m K), which is left out of the shares of the heat above. In grains of 100 nm, whose walls scatter every phonon, it is 3.42 W/(m K), or 100% as much. That includes 3.4 W/(m K) of tunnelling, which was calculated again with the walls' scattering added to the modes' widths. Of the heat in those grains, tunnelling aside, half is carried below 32 cm⁻¹ and nine tenths below 144, and the lowest three branches carry 53%. With tunnelling, the conductivity within such a grain is 2.61 W/(m K) along a, 3.83 along b and 3.69 along c. Tunnelling isn't calculated again for the mean values without four-phonon scattering and with one isotope of each element, but is held at 3.4 W/(m K).", "By the fitted force constants, the lowest optical mode at Γ is 29 cm⁻¹, moving the atoms mostly along b, with 50% of its kinetic energy on C (17% on C1 and 16% on C2), 20% on O and 13% on N; and the lowest mode of the waves that double the cell, at q = (0, 0, 1/2), is 20 cm⁻¹, with 30% of its kinetic energy on Cd, 27% on C and 23% on N. Under 40 cm⁻¹ the fit can be off by tens of cm⁻¹, and can hide a weak instability. A mode can be low because its atoms are heavy, so these shares needn't show which atom is held most loosely.", "At 300 K its phonons are strongly damped. Heat then also shifts their frequencies, which is left out, and can change the value by a third or more. The widths and the four-phonon share may be too high, and the conductivity too low, since the crystal has stiff bonds, with phonons up to 3532 cm⁻¹, and where such bonds swing, as in a molecular ion, this method can overstate four-phonon scattering. Hydrogen's zero-point motion is large, and its effect on the force constants is left out. In our test, r²SCAN gave LiH 1.5 times its measured conductivity, and NaH 3 times a pressed pellet's.", "In its harmonic spectrum, by frozen waves, a mode at Γ or on the zone's boundary is too soft, beside the calculation's noise, to be sure of its frequency or that it's real."]}, "run_times": {"this_property": ["Drawing of randomly displaced supercells: 17 s on 4 vCPUs (AMD EPYC).", "r²SCAN+rVV10 single point, 74 runs: from 10 s (216 atoms, 2 k-points) to 2.3 min (288 atoms, 2 k-points) on 16 vCPUs, summing to 45 min.", "r²SCAN DFPT permittivity and Born charges with their ground state (72 atoms, 18 k-points, further k-points of its own for the field's response): 54 s on 16 vCPUs (Intel Xeon).", "phono3py and FourPhonon, phonon Boltzmann transport with three-phonon scattering and randomly sampled four-phonon processes, after a fit of force constants to given forces (72 atoms, 90 three-phonon q-points): 50 min on 32 vCPUs (AMD EPYC).", "Together these used 39 vCPU-hours."]}}